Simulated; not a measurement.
{"subject": "A step of wet etching: the Cd–Te bond of Cd(OH)(H₂O)₂–TeH, attacked in water by Br₂, as an oxidant, with 3 further water molecules", "context": "The cluster is a free molecule that stands for one site of CdTe, with no lattice to hold it. A metal starts with at most four neighbours here, fewer than it has in many solids, and so may react far more easily than its film. Its levels include its uptake of water, which is taken to be fast, so they aren't like for like with a nonmetal's. It can take up only the case's own few waters, which it shares with any second metal, so it may still have too few. The etchant is met in bromine water, and HBr with an oxidant. Clusters and etchants are crossed systematically, so this needn't be a workable etch, and one step's rate isn't a film's etch rate.", "cluster_smiles": "[OH][Cd:1](<-[OH2])(<-[OH2])[TeH:2]", "etchant_smiles": "[Br:3][Br:4]", "numbered_atoms": "1 is the centre, 2 leaves it, and 3 or an atom like it attacks, and parts from 4. Protons on N, O, S and halogens are free to move, so the names are of the starting forms.", "total_charge": 0, "method": {"search": "A learned potential (OrbMol-v2), with a correction for the solvent that we fitted to DFT, searched at random for the complexes, intermediates and saddles, with protons passing directly or by way of the other molecules. It kept only paths on which the named etchant breaks the named bond, though a water may bind the centre too, and which leave the cluster's other bonds whole. So an attack by another of the molecules, on another bond or on a capping group may be faster. Most of that search ran on a quicker network that we taught to copy the potential, which then refined the lowest. A second search tried more of the waters on each metal, and other ways of sharing them and their protons, at the minima and saddles of the likelier paths, and a third did so again at those that then seemed to decide the barrier. DFT converged those that seemed clearly lower, and ωB97M-V chose among them. B3LYP-D4 binds each of a metal's ligands about 10 kJ/mol more weakly than ωB97M-V. That, and its liking for H₃O⁺, were then allowed for in choosing those forms, the paths and the side wells. All structures are closed shells, so no path by way of radicals, or of the solid's own electrons and holes, was searched.", "structures_and_vibrations": "B3LYP-D4 in PySCF, in a C-PCM continuum of water with SMD's radii (but at least 2 Å for metals), then converged the lowest candidates, followed each saddle downhill to both its ends by relaxations in short steps, and gave the vibrations, by differences of its forces. Its basis is def2-SVP on H to F, and def2-TZVP on heavier atoms without the main groups' f functions, with diffuse functions on N, chalcogens and halogens. Every structure, vibration and energy here is from DFT or beyond. ", "energies": "Final energies are single points by PySCF, in the def2-TZVPD basis with density fitting, in SMD's continuum of water at 25 °C, with SMD18's radii for Br and I and at least 2 Å for each metal. Elements past Kr have def2's scalar-relativistic core potentials, and there is no other relativity, no spin–orbit coupling and no counterpoise correction. The second continuum is C-PCM, with 1.2 times the van der Waals radii (1.32 Å for H, and at least 2.4 Å for metals) and no surface tensions. The values in a vacuum are on the same structures. There most ions with two or more negative charges don't bind their last electrons, which only the basis holds in. CCSD(T) is a composite estimate of its basis limit in a vacuum, with ωB97M-V's solvation energy added: Hartree–Fock in quadruple zeta, MP2's correlation extrapolated from triple and quadruple zeta (both by PySCF), and Psi4's DLPNO-CCSD(T) less its local MP2 in triple zeta, with its normal cut-offs, but for a tight one on pairs and looser ones on triples. The bases are jun-cc-pV(n+d)Z for H, B to F and Al to Cl, cc-pwCVnZ for the d block, and aug-cc-pwCVnZ less its highest diffuse shell for the heavier p block, with core potentials from Cu on. The d block's outer cores and the heavier p block's d shells are correlated, and other cores are frozen. On 14 small reactions of ours, the local approximation was 0.014 eV (0.6% of their mean size) from canonical CCSD(T) on average, and at most 0.04 eV (3%), and bound every complex a little too weakly.", "charges_and_bond_orders": "Charges, Wiberg's bond orders (both in intrinsic atomic orbitals) and frontier levels are ωB97M-V's in SMD. Atoms are numbered by their lines in that point's own structure, and angles are in degrees.", "free_energies": "A free energy adds to each method's energy the zero-point and thermal terms of a rigid rotor and harmonic oscillator, with Grimme's free-rotor entropy for soft modes, at 1 mol/L. Each state is the lowest arrangement that was found for it, with no symmetry number or entropy of conformers, so values are for one bond. Changes of conformer and of hydrogen bonds, the moves of protons away from an intermediate's centre or within the reactants' and products' complexes, and a metal's uptake of water are all taken to be fast.", "barriers_and_rates": "The barrier is the largest rise in free energy along the path, from the separate reactants, their complex, or any intermediate that is reached before that rise's top. B3LYP-D4, with estimated thermal terms, judges which minima off the path are so reached. But where such a minimum seemed deep enough to raise the barrier, and its way in lay within about 30 kJ/mol of that top, ωB97M-V at 25 °C settles it for all methods. Every method's barrier is along the path that is lowest by ωB97M-V, which needn't be its own lowest. Rates are Eyring's, with no tunnelling or recrossing. The continuum is that of pure water at 25 °C at every temperature, which is a rough stand-in for a hot or concentrated bath, and its own entropy is counted in the energy. Bringing molecules together costs a gas's entropy here, so a barrier from the separate reactants probably grows too fast with temperature, by roughly 15 kJ/mol in 100 K, and these rates give no reliable activation energy."}, "known_errors": "These calculations missed their check against measurements, in every method. On 31 measured rates of molecules in water, ωB97M-V's barriers are 13 kJ/mol (17%) off on average, which is over a hundredfold in rate. It orders 49 of 53 clearly different pairs of molecules' rates rightly, but its differences are about as far off as the measured ones are large. Against 19 etch rates of Si, Ge and their compounds, each taken as one site's barrier, it's 27 kJ/mol (30%) off, and orders only 16 of 21 clear pairs rightly, so it doesn't predict selectivities. Its 22 activation energies are 30 kJ/mol (51%) too low on average. No molecule tested an oxidation, fluoride's attack on Si, or any bond of Si or Ge but Si–O, and nothing tested HfO₂, ZrO₂, a low-k film or any III–V compound but AlN. For metals, ωB97M-V's barriers are 15 kJ/mol (29%) too low on average for eight exchanges on dissolved Al and Ga. Against nine etch rates of metals' oxides they are 44 (54%) too low, and order only 8 of 14 clear pairs rightly. The products' complex is the lowest oxidised form that was found, which may lie further steps beyond the last saddle. In our own tests, three new searches in place of the one, with an earlier and less thorough way of following them up, moved 102 barriers by 4 kJ/mol (6%) on average, 13 of them by over 10, and by at most 26. Converging and vibrating the structures again in a triple-zeta basis on every atom moved 21 smaller cases' barriers by 1.2 kJ/mol (1.4%) on average, and by at most 4. The forces leave out the grid's response. Adding it, on a finer grid, moved 34 structures' free energies by 0.3 kJ/mol on average (0.4% of a typical barrier), and by at most 3.", "separate_reactants": {"about": "The zero of every level is the cluster alone at 1 mol/L, and the etchant together with its waters at 1 mol/L, each in the continuum. Its metal has taken up no more water there, so the other levels include any that it then binds.", "cluster": {"centre": "Cd2", "centre's_charge": 1.39, "centre's_neighbours": [{"atoms": "Cd2–Te5", "group": "TeH, which leaves", "length_ang": 2.72, "bond_order": 0.5, "charge": -0.61}, {"atoms": "Cd2–O1", "group": "OH₂", "length_ang": 2.424, "bond_order": 0.06, "charge": -0.82, "hydrogen_bonds_accepted": 0, "angle_from_the_leaving_atom": 108}, {"atoms": "Cd2–O3", "group": "OH₂", "length_ang": 2.43, "bond_order": 0.06, "charge": -0.82, "hydrogen_bonds_accepted": 0, "angle_from_the_leaving_atom": 108}, {"atoms": "Cd2–O4", "group": "OH", "length_ang": 2.118, "bond_order": 0.23, "charge": -1.2, "hydrogen_bonds_accepted": 0, "angle_from_the_leaving_atom": 150}], "highest_filled_eV": -8.084, "lowest_empty_eV": 0.487, "imaginary_modes_counted_as_real_per_cm": ["129i", "20i"]}, "etchant_with_its_waters": {"molecules": "Br₂ + 3 H₂O", "highest_filled_eV": -10.141}}, "mechanism": "oxidation in several steps", "lowest_path_found": [{"point": "the reactants' complex", "molecules": "CdTeH₆O₃ + Br₂ + 3 H₂O", "free_energy_at_25_C_kJ_per_mol": {"ωB97M-V": 11.0, "PBE0-D3(BJ)": -2.4, "r²SCAN-D4": -5.6, "LC-ωPBE-D3(BJ)": 8.7, "ωB97M-V in C-PCM": -3.6}, "energy_without_thermal_terms_by_ωB97M-V_kJ_per_mol": -71.3, "centre": "Cd2", "centre's_charge": 1.39, "centre's_neighbours": [{"atoms": "Cd2–Te5", "group": "TeH, which leaves", "length_ang": 2.721, "bond_order": 0.52, "charge": -0.61}, {"atoms": "Cd2–O1", "group": "OH", "length_ang": 2.165, "bond_order": 0.19, "charge": -1.01, "hydrogen_bonds_accepted": 2, "angle_from_the_leaving_atom": 140}, {"atoms": "Cd2–O3", "group": "OH₂", "length_ang": 2.382, "bond_order": 0.07, "charge": -0.8, "hydrogen_bonds_accepted": 0, "angle_from_the_leaving_atom": 112}, {"atoms": "Cd2–O4", "group": "OH₂", "length_ang": 2.38, "bond_order": 0.08, "charge": -0.84, "hydrogen_bonds_accepted": 0, "angle_from_the_leaving_atom": 116}]}, {"point": "held point 1", "what": "No lower saddle was found for this part, in which Te5–Br7 forms. In its place this is the structure relaxed with Te5–Br7 held apart, from which DFT falls to the bonded side when it's let go.", "force_left_on_that_bond_eV_per_ang": 0.12, "free_energy_at_25_C_kJ_per_mol": {"ωB97M-V": 11.8, "PBE0-D3(BJ)": 3.8, "r²SCAN-D4": 5.9, "LC-ωPBE-D3(BJ)": 5.9, "ωB97M-V in C-PCM": -5.2}, "energy_without_thermal_terms_by_ωB97M-V_kJ_per_mol": -64.8, "centre": "Cd2", "centre's_charge": 1.39, "centre's_neighbours": [{"atoms": "Cd2–Te5", "group": "TeH, which leaves", "length_ang": 2.732, "bond_order": 0.5, "charge": -0.61}, {"atoms": "Cd2–O1", "group": "OH", "length_ang": 2.167, "bond_order": 0.19, "charge": -1.01, "hydrogen_bonds_accepted": 2, "angle_from_the_leaving_atom": 137}, {"atoms": "Cd2–O3", "group": "OH₂", "length_ang": 2.388, "bond_order": 0.07, "charge": -0.84, "hydrogen_bonds_accepted": 0, "angle_from_the_leaving_atom": 114}, {"atoms": "Cd2–O4", "group": "OH₂", "length_ang": 2.34, "bond_order": 0.08, "charge": -0.85, "hydrogen_bonds_accepted": 0, "angle_from_the_leaving_atom": 111}], "other_changing_bonds": [{"atoms": "Te5–Br7", "length_ang": 4.976, "bond_order": 0}], "other_imaginary_modes_counted_as_real_per_cm": ["4i"]}, {"point": "intermediate 1", "what": "an intermediate with the bond whole, and no new group other than water on the metal", "molecules": "CdTeH₆O₃Br₂ + 3 H₂O", "free_energy_at_25_C_kJ_per_mol": {"ωB97M-V": -84.1, "PBE0-D3(BJ)": -105.2, "r²SCAN-D4": -110.5, "LC-ωPBE-D3(BJ)": -87.8, "ωB97M-V in C-PCM": -78.5}, "energy_without_thermal_terms_by_ωB97M-V_kJ_per_mol": -168.8, "centre": "Cd2", "centre's_charge": 1.48, "centre's_neighbours": [{"atoms": "Cd2–Te5", "group": "TeH(Br), which leaves", "length_ang": 2.82, "bond_order": 0.34, "charge": 0.31}, {"atoms": "Cd2–O1", "group": "OH", "length_ang": 2.166, "bond_order": 0.21, "charge": -1.02, "hydrogen_bonds_accepted": 2, "angle_from_the_leaving_atom": 120}, {"atoms": "Cd2–O3", "group": "OH₂", "length_ang": 2.301, "bond_order": 0.11, "charge": -0.83, "hydrogen_bonds_accepted": 0, "angle_from_the_leaving_atom": 127}, {"atoms": "Cd2–O4", "group": "OH₂", "length_ang": 2.288, "bond_order": 0.11, "charge": -0.85, "hydrogen_bonds_accepted": 0, "angle_from_the_leaving_atom": 107}]}, {"point": "held point 2", "what": "No lower saddle was found for this part, in which Br6–Br7 breaks. In its place this is the structure relaxed with Br6–Br7 held apart, from which DFT falls to the bonded side when it's let go.", "force_left_on_that_bond_eV_per_ang": 0.07, "free_energy_at_25_C_kJ_per_mol": {"ωB97M-V": -87.2, "PBE0-D3(BJ)": -96.2, "r²SCAN-D4": -94.7, "LC-ωPBE-D3(BJ)": -95.0, "ωB97M-V in C-PCM": -78.3}, "energy_without_thermal_terms_by_ωB97M-V_kJ_per_mol": -174.9, "note": "By ωB97M-V, with the thermal terms, it lies under a neighbouring minimum, and so is no barrier from that side.", "centre": "Cd2", "centre's_charge": 1.5, "centre's_neighbours": [{"atoms": "Cd2–Te5", "group": "TeH(Br), which leaves", "length_ang": 2.851, "bond_order": 0.31, "charge": 0.42}, {"atoms": "Cd2–O1", "group": "OH", "length_ang": 2.158, "bond_order": 0.22, "charge": -1.02, "hydrogen_bonds_accepted": 2, "angle_from_the_leaving_atom": 118}, {"atoms": "Cd2–O3", "group": "OH₂", "length_ang": 2.293, "bond_order": 0.12, "charge": -0.83, "hydrogen_bonds_accepted": 0, "angle_from_the_leaving_atom": 126}, {"atoms": "Cd2–O4", "group": "OH₂", "length_ang": 2.275, "bond_order": 0.12, "charge": -0.85, "hydrogen_bonds_accepted": 0, "angle_from_the_leaving_atom": 104}], "other_changing_bonds": [{"atoms": "Br6–Br7", "length_ang": 3.998, "bond_order": 0}], "other_imaginary_modes_counted_as_real_per_cm": ["18i"]}, {"point": "intermediate 2", "what": "an intermediate with the bond whole, and no new group other than water on the metal, after the oxidant has split", "molecules": "CdTeH₁₀O₅Br⁺ + Br⁻ + H₂O", "free_energy_at_25_C_kJ_per_mol": {"ωB97M-V": -129.2, "PBE0-D3(BJ)": -122.6, "r²SCAN-D4": -129.0, "LC-ωPBE-D3(BJ)": -133.8, "ωB97M-V in C-PCM": -130.2}, "energy_without_thermal_terms_by_ωB97M-V_kJ_per_mol": -203.4, "centre": "Cd2", "centre's_charge": 1.52, "centre's_neighbours": [{"atoms": "Cd2–Te5", "group": "TeH(Br), which leaves", "length_ang": 3.062, "bond_order": 0.16, "charge": 0.38}, {"atoms": "Cd2–O1", "group": "OH", "length_ang": 2.183, "bond_order": 0.22, "charge": -1.09, "hydrogen_bonds_accepted": 1, "angle_from_the_leaving_atom": 101}, {"atoms": "Cd2–O3", "group": "OH₂", "length_ang": 2.395, "bond_order": 0.09, "charge": -0.83, "hydrogen_bonds_accepted": 0, "angle_from_the_leaving_atom": 93}, {"atoms": "Cd2–O4", "group": "OH₂", "length_ang": 2.405, "bond_order": 0.08, "charge": -0.81, "hydrogen_bonds_accepted": 0, "angle_from_the_leaving_atom": 166}, {"atoms": "Cd2–O9", "group": "OH₂", "length_ang": 2.382, "bond_order": 0.1, "charge": -0.81, "hydrogen_bonds_accepted": 0, "angle_from_the_leaving_atom": 84}, {"atoms": "Cd2–O10", "group": "OH₂", "length_ang": 2.413, "bond_order": 0.09, "charge": -0.82, "hydrogen_bonds_accepted": 0, "angle_from_the_leaving_atom": 91}]}, {"point": "held point 3", "what": "No lower saddle was found for this part, in which Te5–Br7 forms. In its place this is the structure relaxed with Te5–Br7 held apart, from which DFT falls to the bonded side when it's let go.", "force_left_on_that_bond_eV_per_ang": 0.06, "free_energy_at_25_C_kJ_per_mol": {"ωB97M-V": -121.1, "PBE0-D3(BJ)": -116.0, "r²SCAN-D4": -123.1, "LC-ωPBE-D3(BJ)": -126.0, "ωB97M-V in C-PCM": -119.9}, "energy_without_thermal_terms_by_ωB97M-V_kJ_per_mol": -199.7, "centre": "Cd2", "centre's_charge": 1.52, "centre's_neighbours": [{"atoms": "Cd2–Te5", "group": "TeH(Br), which leaves", "length_ang": 3.052, "bond_order": 0.16, "charge": 0.38}, {"atoms": "Cd2–O1", "group": "OH", "length_ang": 2.183, "bond_order": 0.22, "charge": -1.09, "hydrogen_bonds_accepted": 1, "angle_from_the_leaving_atom": 101}, {"atoms": "Cd2–O3", "group": "OH₂", "length_ang": 2.411, "bond_order": 0.09, "charge": -0.83, "hydrogen_bonds_accepted": 0, "angle_from_the_leaving_atom": 91}, {"atoms": "Cd2–O4", "group": "OH₂", "length_ang": 2.373, "bond_order": 0.1, "charge": -0.81, "hydrogen_bonds_accepted": 0, "angle_from_the_leaving_atom": 88}, {"atoms": "Cd2–O8", "group": "OH₂", "length_ang": 2.41, "bond_order": 0.08, "charge": -0.81, "hydrogen_bonds_accepted": 0, "angle_from_the_leaving_atom": 170}, {"atoms": "Cd2–O9", "group": "OH₂", "length_ang": 2.396, "bond_order": 0.09, "charge": -0.82, "hydrogen_bonds_accepted": 0, "angle_from_the_leaving_atom": 92}], "other_changing_bonds": [{"atoms": "Te5–Br7", "length_ang": 4.578, "bond_order": 0}]}, {"point": "intermediate 3", "what": "an intermediate with the bond whole, and no new group other than water on the metal, after the oxidant has split", "molecules": "CdTeH₈O₄Br₂ + 2 H₂O", "free_energy_at_25_C_kJ_per_mol": {"ωB97M-V": -155.9, "PBE0-D3(BJ)": -173.0, "r²SCAN-D4": -179.5, "LC-ωPBE-D3(BJ)": -162.2, "ωB97M-V in C-PCM": -158.9}, "energy_without_thermal_terms_by_ωB97M-V_kJ_per_mol": -239.6, "centre": "Cd2", "centre's_charge": 1.49, "centre's_neighbours": [{"atoms": "Cd2–Te5", "group": "TeH(Br)(Br), which leaves", "length_ang": 2.873, "bond_order": 0.31, "charge": 0.4}, {"atoms": "Cd2–O1", "group": "OH", "length_ang": 2.17, "bond_order": 0.21, "charge": -1.01, "hydrogen_bonds_accepted": 2, "angle_from_the_leaving_atom": 149}, {"atoms": "Cd2–O3", "group": "OH₂", "length_ang": 2.418, "bond_order": 0.09, "charge": -0.84, "hydrogen_bonds_accepted": 0, "angle_from_the_leaving_atom": 92}, {"atoms": "Cd2–O4", "group": "OH₂", "length_ang": 2.34, "bond_order": 0.09, "charge": -0.84, "hydrogen_bonds_accepted": 0, "angle_from_the_leaving_atom": 113}, {"atoms": "Cd2–O10", "group": "OH₂", "length_ang": 2.46, "bond_order": 0.07, "charge": -0.81, "hydrogen_bonds_accepted": 0, "angle_from_the_leaving_atom": 94}], "imaginary_modes_counted_as_real_per_cm": ["12i"]}, {"point": "saddle 1", "what": "Between the two ends of its descents, Cd2–Br6 forms and Cd2–Te5 breaks.", "unstable_mode_per_cm": "2i", "that_mode_mostly_changes": ["Cd2–Te5"], "free_energy_at_25_C_kJ_per_mol": {"ωB97M-V": -156.7, "PBE0-D3(BJ)": -160.1, "r²SCAN-D4": -168.3, "LC-ωPBE-D3(BJ)": -161.4, "ωB97M-V in C-PCM": -163.6}, "energy_without_thermal_terms_by_ωB97M-V_kJ_per_mol": -241.4, "note": "By ωB97M-V, with the thermal terms, it lies under a neighbouring minimum, and so is no barrier from that side.", "centre": "Cd2", "centre's_charge": 1.52, "centre's_neighbours": [{"atoms": "Cd2–Te5", "group": "TeH(Br)(Br), which leaves", "length_ang": 3.677, "bond_order": 0, "charge": 0.3}, {"atoms": "Cd2–O1", "group": "OH", "length_ang": 2.2, "bond_order": 0.2, "charge": -1.01, "hydrogen_bonds_accepted": 2, "angle_from_the_leaving_atom": 82}, {"atoms": "Cd2–O4", "group": "OH₂", "length_ang": 2.346, "bond_order": 0.1, "charge": -0.83, "hydrogen_bonds_accepted": 0, "angle_from_the_leaving_atom": 80}, {"atoms": "Cd2–Br6", "group": "Br(Te)", "length_ang": 2.718, "bond_order": 0.21, "charge": -0.64, "hydrogen_bonds_accepted": 0, "angle_from_the_leaving_atom": 53}, {"atoms": "Cd2–O8", "group": "OH₂", "length_ang": 2.376, "bond_order": 0.1, "charge": -0.8, "hydrogen_bonds_accepted": 0, "angle_from_the_leaving_atom": 109}, {"atoms": "Cd2–O9", "group": "OH₂", "length_ang": 2.338, "bond_order": 0.1, "charge": -0.83, "hydrogen_bonds_accepted": 0, "angle_from_the_leaving_atom": 161}], "other_imaginary_modes_counted_as_real_per_cm": ["25i"]}, {"point": "the products' complex", "molecules": "CdH₄O₂Br₂ + TeH₄O₂ + 2 H₂O", "free_energy_at_25_C_kJ_per_mol": {"ωB97M-V": -199.8, "PBE0-D3(BJ)": -199.3, "r²SCAN-D4": -198.8, "LC-ωPBE-D3(BJ)": -208.7, "ωB97M-V in C-PCM": -205.0}, "energy_without_thermal_terms_by_ωB97M-V_kJ_per_mol": -287.3, "centre": "Cd2", "centre's_charge": 1.44, "centre's_neighbours": [{"atoms": "Cd2–Te5", "group": "TeH(O)(O), which leaves", "length_ang": 4.378, "bond_order": 0, "charge": 0.54}, {"atoms": "Cd2–O1", "group": "OH₂", "length_ang": 2.297, "bond_order": 0.11, "charge": -0.84, "hydrogen_bonds_accepted": 0}, {"atoms": "Cd2–O3", "group": "OH₂", "length_ang": 2.296, "bond_order": 0.11, "charge": -0.84, "hydrogen_bonds_accepted": 0}, {"atoms": "Cd2–Br6", "group": "Br", "length_ang": 2.598, "bond_order": 0.28, "charge": -0.74, "hydrogen_bonds_accepted": 1}, {"atoms": "Cd2–Br7", "group": "Br", "length_ang": 2.582, "bond_order": 0.3, "charge": -0.79, "hydrogen_bonds_accepted": 0}]}], "barrier": {"at_25_C_kJ_per_mol": {"ωB97M-V": 11.8, "PBE0-D3(BJ)": 12.9, "r²SCAN-D4": 15.8, "LC-ωPBE-D3(BJ)": 8.7, "ωB97M-V in C-PCM": 10.3}, "range_over_the_methods_kJ_per_mol": 7.1, "that_range_as_percent_of_ωB97M-V's_barrier": 60, "by_ωB97M-V_it_runs": "from the separate reactants to held point 1", "its_parts_by_ωB97M-V_kJ_per_mol": {"energy_in_a_vacuum": -168.7, "the_continuum": 103.9, "zero_point_energy": 12.1, "thermal_enthalpy": -7.2, "minus_T_times_entropy": 71.8}, "the_same_rise_by_the_structures'_B3LYP-D4_kJ_per_mol": 7.1}, "rates": [{"celsius": 25, "barrier_by_ωB97M-V_kJ_per_mol": 11.8, "log10_of_the_rate_per_second_with_1_mol_per_L_of_etchant": {"ωB97M-V": 10.7, "PBE0-D3(BJ)": 10.5, "r²SCAN-D4": 10.0, "LC-ωPBE-D3(BJ)": 11.3, "ωB97M-V in C-PCM": 11.0}}, {"celsius": 80, "barrier_by_ωB97M-V_kJ_per_mol": 25.1, "log10_of_the_rate_per_second_with_1_mol_per_L_of_etchant": {"ωB97M-V": 9.1, "PBE0-D3(BJ)": 10.3, "r²SCAN-D4": 10.0, "LC-ωPBE-D3(BJ)": 9.6, "ωB97M-V in C-PCM": 11.2}}], "another_path": {"mechanism": "oxidation in several steps", "points": ["the reactants' complex", {"point": "held point 4", "what": "No lower saddle was found for this part, in which Te5–Br7 forms and Br6–Br7 breaks. In its place this is the structure relaxed with Te5–Br7 held apart, from which DFT falls to the bonded side when it's let go.", "force_left_on_that_bond_eV_per_ang": 0.11, "free_energy_at_25_C_kJ_per_mol": {"ωB97M-V": 13.7, "PBE0-D3(BJ)": 13.4, "r²SCAN-D4": 9.3, "LC-ωPBE-D3(BJ)": 12.6, "ωB97M-V in C-PCM": -4.5}, "energy_without_thermal_terms_by_ωB97M-V_kJ_per_mol": -61.4, "centre": "Cd2", "centre's_charge": 1.4, "centre's_neighbours": [{"atoms": "Cd2–Te5", "group": "TeH, which leaves", "length_ang": 2.741, "bond_order": 0.49, "charge": -0.62}, {"atoms": "Cd2–O1", "group": "OH", "length_ang": 2.189, "bond_order": 0.18, "charge": -1.01, "hydrogen_bonds_accepted": 2, "angle_from_the_leaving_atom": 148}, {"atoms": "Cd2–O3", "group": "OH₂", "length_ang": 2.474, "bond_order": 0.06, "charge": -0.84, "hydrogen_bonds_accepted": 0, "angle_from_the_leaving_atom": 101}, {"atoms": "Cd2–O4", "group": "OH₂", "length_ang": 2.411, "bond_order": 0.07, "charge": -0.83, "hydrogen_bonds_accepted": 0, "angle_from_the_leaving_atom": 123}, {"atoms": "Cd2–O9", "group": "OH₂", "length_ang": 2.628, "bond_order": 0.04, "charge": -0.83, "hydrogen_bonds_accepted": 0, "angle_from_the_leaving_atom": 94}], "other_changing_bonds": [{"atoms": "Te5–Br7", "length_ang": 4.976, "bond_order": 0}]}, "intermediate 2", "held point 3", "intermediate 3", "saddle 1", "the products' complex"], "barrier_at_25_C_kJ_per_mol": {"ωB97M-V": 13.7, "PBE0-D3(BJ)": 15.7, "r²SCAN-D4": 14.9, "LC-ωPBE-D3(BJ)": 12.6, "ωB97M-V in C-PCM": 10.3}}, "other_minima": [{"point": "intermediate 4", "what": "an intermediate with the bond whole, and a new group other than water on the metal, after the oxidant has split", "molecules": "CdTeH₈O₄Br₂ + 2 H₂O", "free_energy_at_25_C_kJ_per_mol": {"ωB97M-V": -157.4, "PBE0-D3(BJ)": -166.6, "r²SCAN-D4": -176.7, "LC-ωPBE-D3(BJ)": -161.6, "ωB97M-V in C-PCM": -164.3}, "energy_without_thermal_terms_by_ωB97M-V_kJ_per_mol": -239.4, "centre": "Cd2", "centre's_charge": 1.51, "centre's_neighbours": [{"atoms": "Cd2–Te5", "group": "TeH(Br)(Br), which leaves", "length_ang": 2.992, "bond_order": 0.16, "charge": 0.34}, {"atoms": "Cd2–O1", "group": "OH", "length_ang": 2.209, "bond_order": 0.2, "charge": -1.01, "hydrogen_bonds_accepted": 2, "angle_from_the_leaving_atom": 96}, {"atoms": "Cd2–O4", "group": "OH₂", "length_ang": 2.376, "bond_order": 0.09, "charge": -0.83, "hydrogen_bonds_accepted": 0, "angle_from_the_leaving_atom": 104}, {"atoms": "Cd2–Br6", "group": "Br(Te)", "length_ang": 2.975, "bond_order": 0.1, "charge": -0.65, "hydrogen_bonds_accepted": 0, "angle_from_the_leaving_atom": 59}, {"atoms": "Cd2–O8", "group": "OH₂", "length_ang": 2.384, "bond_order": 0.09, "charge": -0.8, "hydrogen_bonds_accepted": 0, "angle_from_the_leaving_atom": 90}, {"atoms": "Cd2–O9", "group": "OH₂", "length_ang": 2.343, "bond_order": 0.1, "charge": -0.83, "hydrogen_bonds_accepted": 0, "angle_from_the_leaving_atom": 157}], "imaginary_modes_counted_as_real_per_cm": ["25i"]}], "ways_into_side_wells": [{"from": "intermediate 2", "to": "an intermediate with the bond whole, and no new group other than water on the metal, after the oxidant has split", "point": "held point 5", "what": "No lower saddle was found for this part, in which Te5–O8 forms. In its place this is the structure relaxed with Te5–O8 held apart, from which DFT falls to the bonded side when it's let go.", "force_left_on_that_bond_eV_per_ang": 0.01, "free_energy_at_25_C_kJ_per_mol": {"ωB97M-V": -116.7, "PBE0-D3(BJ)": -118.0, "r²SCAN-D4": -118.9, "LC-ωPBE-D3(BJ)": -125.8, "ωB97M-V in C-PCM": -113.7}, "energy_without_thermal_terms_by_ωB97M-V_kJ_per_mol": -198.6, "centre": "Cd2", "centre's_charge": 1.51, "centre's_neighbours": [{"atoms": "Cd2–Te5", "group": "TeH(Br), which leaves", "length_ang": 2.925, "bond_order": 0.23, "charge": 0.4}, {"atoms": "Cd2–O1", "group": "OH", "length_ang": 2.16, "bond_order": 0.22, "charge": -1.01, "hydrogen_bonds_accepted": 2, "angle_from_the_leaving_atom": 120}, {"atoms": "Cd2–O3", "group": "OH₂", "length_ang": 2.322, "bond_order": 0.11, "charge": -0.81, "hydrogen_bonds_accepted": 0, "angle_from_the_leaving_atom": 100}, {"atoms": "Cd2–O4", "group": "OH₂", "length_ang": 2.421, "bond_order": 0.08, "charge": -0.82, "hydrogen_bonds_accepted": 0, "angle_from_the_leaving_atom": 91}, {"atoms": "Cd2–O10", "group": "OH₂", "length_ang": 2.375, "bond_order": 0.1, "charge": -0.83, "hydrogen_bonds_accepted": 0, "angle_from_the_leaving_atom": 101}], "other_changing_bonds": [{"atoms": "Te5–O8", "length_ang": 4.04, "bond_order": 0}]}, {"from": "an intermediate with the bond whole, and no new group other than water on the metal, after the oxidant has split", "to": "an intermediate with the bond whole, and a new group other than water on the metal, after the oxidant has split", "point": "saddle 2", "what": "Between the two ends of its descents, Cd2–Br6 forms.", "unstable_mode_per_cm": "56i", "that_mode_mostly_changes": ["Cd2–Br6"], "free_energy_at_25_C_kJ_per_mol": {"ωB97M-V": -101.1, "PBE0-D3(BJ)": -108.2, "r²SCAN-D4": -109.7, "LC-ωPBE-D3(BJ)": -108.0, "ωB97M-V in C-PCM": -85.6}, "energy_without_thermal_terms_by_ωB97M-V_kJ_per_mol": -187.0, "centre": "Cd2", "centre's_charge": 1.48, "centre's_neighbours": [{"atoms": "Cd2–Te5", "group": "TeH(Br)(O), which leaves", "length_ang": 2.876, "bond_order": 0.3, "charge": 0.48}, {"atoms": "Cd2–O1", "group": "OH", "length_ang": 2.146, "bond_order": 0.23, "charge": -1.21, "hydrogen_bonds_accepted": 0, "angle_from_the_leaving_atom": 113}, {"atoms": "Cd2–O3", "group": "OH₂", "length_ang": 2.338, "bond_order": 0.1, "charge": -0.82, "hydrogen_bonds_accepted": 0, "angle_from_the_leaving_atom": 136}, {"atoms": "Cd2–O4", "group": "OH₂", "length_ang": 2.311, "bond_order": 0.1, "charge": -0.83, "hydrogen_bonds_accepted": 0, "angle_from_the_leaving_atom": 109}, {"atoms": "Cd2–Br6", "group": "Br", "length_ang": 3.435, "bond_order": 0.05, "charge": -0.81, "hydrogen_bonds_accepted": 2, "angle_from_the_leaving_atom": 84}]}], "net_reaction": {"about": "That bond's reaction with the neutral reagent, between separate molecules in the continuum with no explicit water, each at 1 mol/L but for water, which is pure. The path's own products may differ from these, as by taking up water. Against eight measured equilibria, ωB97M-V's net reactions are 28 kJ/mol (109%) too favourable for the four in which HF replaces a borate's OH, and 6 (47%) off on average for the rest.", "smiles": "BrBr + [OH][Cd](<-[OH2])(<-[OH2])[TeH] >> Br[TeH] + [OH][Cd](<-[OH2])(<-[OH2])[Br]", "free_energy_at_25_C_kJ_per_mol": {"ωB97M-V": -153.3, "PBE0-D3(BJ)": -147.1, "r²SCAN-D4": -150.7, "LC-ωPBE-D3(BJ)": -153.7, "CCSD(T)": -151.0, "ωB97M-V in C-PCM": -140.0}, "energy_without_thermal_terms_by_ωB97M-V_kJ_per_mol": -152.8}, "other_saddles_or_held_points": {"about": "These are the structures' own B3LYP-D4 energies, with no thermal terms, above the reactants' complex. None is on the paths above.", "list": [{"between": ["the products' complex", "an intermediate with the bond whole, and a new group other than water on the metal, after the oxidant has split"], "is_a_saddle": true, "energy_kJ_per_mol": -185.5, "changing_bonds_ang": ["Cd–Te 3.80"]}, {"between": ["an intermediate with the bond whole, and no new group other than water on the metal, after the oxidant has split", "an intermediate with the bond whole, and a new group other than water on the metal, after the oxidant has split"], "is_a_saddle": true, "energy_kJ_per_mol": -170.1, "changing_bonds_ang": ["Cd–Br 3.46"]}, {"between": ["an intermediate with the bond whole, and a new group other than water on the metal, after the oxidant has split", "an intermediate with the bond whole, and a new group other than water on the metal, after the oxidant has split"], "is_a_saddle": false, "energy_kJ_per_mol": -167.9, "changing_bonds_ang": ["Te–Br 4.18"]}, {"between": ["an intermediate with the bond whole, and no new group other than water on the metal, after the oxidant has split", "an intermediate with the bond whole, and a new group other than water on the metal, after the oxidant has split"], "is_a_saddle": true, "energy_kJ_per_mol": -166.1, "changing_bonds_ang": ["Cd–Br 3.25"]}, {"between": ["intermediate 4", "intermediate 3"], "is_a_saddle": true, "energy_kJ_per_mol": -161.2, "changing_bonds_ang": ["Cd–Br 3.07"]}, {"between": ["an intermediate with the bond whole, and no new group other than water on the metal, after the oxidant has split", "an intermediate with the bond whole, and no new group other than water on the metal, after the oxidant has split"], "is_a_saddle": true, "energy_kJ_per_mol": -131.7, "changing_bonds_ang": ["O–H 1.31", "O–H 1.15", "O–H 1.14", "O–H 1.28"]}, {"between": ["an intermediate with the bond whole, and no new group other than water on the metal, after the oxidant has split", "an intermediate with the bond whole, and no new group other than water on the metal, after the oxidant has split"], "is_a_saddle": false, "energy_kJ_per_mol": -131.7, "changing_bonds_ang": ["Te–Br 4.58"]}, {"between": ["an intermediate with the bond whole, and no new group other than water on the metal, after the oxidant has split", "an intermediate with the bond whole, and a new group other than water on the metal, after the oxidant has split"], "is_a_saddle": true, "energy_kJ_per_mol": -115.8, "changing_bonds_ang": ["O–H 1.48", "Cd–Br 3.71", "O–H 1.05"]}]}, "starts_in_the_search": 6940, "doubts": ["Some of these results are doubtful; see the notes after them."], "series": ["Cd(OH)(H₂O)₂ bound to a chalcogen, in which what changes is the group that leaves", "Cd(OH)(H₂O)₂–TeH with each etchant"], "structures_ang": {"the separate cluster": ["O 1.223 1.472 0.033", "Cd -0.335 -0.286 0.630", "O -0.060 -0.967 -1.686", "O 1.153 -1.605 1.361", "Te -2.796 0.845 0.886", "H 2.083 1.330 0.463", "H -0.925 -1.140 -2.092", "H 0.412 -1.815 -1.740", "H 0.912 2.325 0.378", "H 0.838 -2.005 2.184", "H -2.505 1.846 -0.415"], "the reactants' complex": ["O 1.482 0.274 0.856", "Cd -0.301 -0.799 1.454", "O -1.268 -0.781 -0.723", "O -1.572 1.177 1.835", "Te -1.051 -2.991 2.879", "Br -1.188 1.433 -1.984", "Br -1.055 3.510 -3.146", "O 0.359 -2.184 -2.215", "O 0.547 2.719 1.187", "O 2.392 -0.609 -1.443", "H 2.180 0.115 1.509", "H -2.177 -1.125 -0.724", "H -0.726 -1.399 -1.309", "H -0.913 1.894 1.631", "H -1.787 1.277 2.775", "H -2.657 -2.717 2.523", "H 1.168 -1.651 -1.975", "H 0.526 -3.076 -1.873", "H 0.512 3.179 0.336", "H 0.995 1.835 1.002", "H 2.054 -0.239 -0.565", "H 2.482 0.157 -2.029"], "held point 1": ["O -1.350 0.273 0.441", "Cd -0.759 -0.977 -1.227", "O -0.442 -2.914 0.134", "O 1.569 -0.742 -1.199", "Te -1.669 -1.514 -3.746", "Br 1.455 4.595 -1.275", "Br 0.440 2.769 -2.343", "O -1.248 -1.567 2.325", "O 2.524 0.970 0.616", "O 0.243 1.969 1.635", "H -2.234 0.635 0.281", "H -0.714 -2.582 1.032", "H -1.081 -3.608 -0.094", "H 1.981 -1.596 -0.997", "H 1.930 -0.104 -0.519", "H -3.155 -0.832 -3.420", "H -0.542 -1.321 2.942", "H -1.328 -0.793 1.685", "H 3.057 1.668 0.206", "H 1.725 1.431 0.993", "H -0.408 1.368 1.149", "H 0.006 2.872 1.380"], "intermediate 1": ["O -1.076 0.210 0.858", "Cd -0.378 -1.043 -0.765", "O -0.837 -3.091 0.178", "O 1.880 -1.274 -0.477", "Te -0.800 -0.257 -3.440", "Br -0.219 4.868 -1.082", "Br -0.564 2.209 -2.578", "O -1.523 -1.858 2.458", "O 2.779 1.190 -0.123", "O 0.600 2.291 1.001", "H -1.939 0.575 0.609", "H -1.131 -2.822 1.094", "H -1.599 -3.534 -0.229", "H 2.087 -1.780 0.325", "H 2.273 -0.360 -0.337", "H -2.456 -0.262 -3.254", "H -0.858 -1.883 3.162", "H -1.362 -0.998 1.961", "H 2.924 1.620 -0.979", "H 1.989 1.654 0.275", "H -0.066 1.544 0.933", "H 0.279 3.002 0.408"], "held point 2": ["O -1.088 0.242 0.815", "Cd -0.286 -1.080 -0.689", "O -0.788 -3.084 0.306", "O 1.972 -1.285 -0.505", "Te -0.709 -0.426 -3.432", "Br -0.303 5.094 -0.240", "Br -0.605 2.068 -2.834", "O -1.780 -1.768 2.417", "O 2.786 1.223 -0.409", "O 0.741 2.193 1.016", "H -1.894 0.649 0.461", "H -1.201 -2.781 1.165", "H -1.474 -3.585 -0.162", "H 2.231 -1.712 0.328", "H 2.349 -0.353 -0.468", "H -2.366 -0.485 -3.266", "H -1.228 -1.767 3.214", "H -1.544 -0.926 1.921", "H 2.762 1.616 -1.294", "H 2.029 1.646 0.090", "H 0.021 1.502 0.938", "H 0.374 3.020 0.627"], "intermediate 2": ["O 0.842 0.109 1.905", "Cd -0.142 0.062 -0.042", "O -0.310 -2.327 -0.082", "O -2.337 0.036 0.941", "Te 2.262 0.064 -1.939", "Br 3.494 2.050 -0.874", "Br -0.024 2.552 -3.586", "O 1.105 -2.455 2.202", "O -1.409 -0.018 -2.058", "O -0.413 2.443 -0.326", "H -0.258 2.646 -1.280", "H -1.233 -2.605 0.028", "H 0.638 -2.718 3.009", "H 0.144 -2.559 0.774", "H -2.784 0.890 0.820", "H 3.131 -1.028 -1.018", "H 1.052 -1.436 2.173", "H -2.272 -0.076 1.903", "H -1.108 0.730 -2.630", "H -2.348 0.158 -1.884", "H 0.276 2.929 0.154", "H 1.697 0.554 1.811"], "held point 3": ["O 1.797 -0.679 0.959", "Cd 0.033 -0.137 -0.207", "O -1.183 0.678 1.709", "O -2.063 0.126 -1.288", "Te 0.711 2.721 -1.039", "Br 1.957 3.371 1.114", "Br -1.309 0.449 -4.461", "O -0.871 -2.325 0.244", "O 0.730 -0.991 -2.335", "O 0.911 0.062 3.282", "H 2.540 -0.127 0.673", "H -0.538 0.461 2.435", "H -1.962 0.126 1.877", "H -2.491 0.936 -0.967", "H -1.926 0.274 -2.257", "H 2.121 2.265 -1.802", "H -0.635 -2.625 1.137", "H -1.842 -2.316 0.232", "H 1.645 -0.716 -2.507", "H 0.198 -0.570 -3.055", "H 1.342 -0.259 2.415", "H 0.833 -0.724 3.842"], "intermediate 3": ["O -0.235 0.143 -1.654", "Cd -0.115 -0.356 0.454", "O 2.273 -0.665 0.224", "O 0.341 1.796 1.253", "Te -0.278 -2.328 2.538", "Br 1.579 -3.901 1.168", "Br -2.373 -0.952 3.792", "O -0.034 2.752 -1.243", "O 2.170 -0.460 -2.473", "O -2.478 0.291 0.672", "H -1.030 -0.222 -2.069", "H 2.406 -0.608 -0.759", "H 2.445 -1.596 0.452", "H -0.332 2.084 1.889", "H 0.185 2.334 0.430", "H -1.457 -3.200 1.756", "H -0.876 3.206 -1.397", "H -0.191 1.797 -1.516", "H 2.568 0.335 -2.858", "H 1.208 -0.218 -2.284", "H -3.017 -0.238 0.061", "H -2.757 0.006 1.564"], "saddle 1": ["O -1.284 -0.804 0.111", "Cd 0.161 0.732 -0.515", "O 0.262 -2.103 1.801", "O 1.478 0.263 1.369", "Te 2.014 -2.204 -1.723", "Br 0.771 0.137 -3.095", "Br 2.642 -4.357 -0.219", "O 1.619 2.609 -0.492", "O -1.434 2.436 -0.380", "O -3.203 0.833 0.836", "H -1.520 -1.336 -0.663", "H 0.744 -2.798 1.325", "H -0.385 -1.717 1.129", "H 2.410 0.168 1.116", "H 1.180 -0.650 1.635", "H 0.424 -2.675 -1.621", "H 2.551 2.341 -0.547", "H 1.482 3.195 -1.254", "H -2.200 2.005 0.089", "H -1.145 3.167 0.189", "H -2.550 0.110 0.563", "H -4.019 0.647 0.348"], "the products' complex": ["O -1.503 1.647 -1.240", "Cd -1.070 -0.482 -1.985", "O -0.929 -1.570 0.031", "O 2.952 -1.924 -0.501", "Te 1.089 0.971 1.536", "Br 1.300 -0.404 -3.047", "Br -3.190 -1.348 -3.177", "O 3.394 0.033 1.300", "O -2.657 -0.265 1.629", "O -0.873 1.741 1.315", "H -1.289 1.732 -0.262", "H -2.445 1.865 -1.324", "H -0.105 -1.254 0.456", "H -3.485 -0.023 1.186", "H 4.001 0.684 0.913", "H 1.398 1.390 -0.043", "H 2.430 -1.530 -1.230", "H 3.297 -0.688 0.619", "H -2.095 0.551 1.592", "H -1.645 -1.185 0.611", "H 2.352 -2.566 -0.089", "H -0.926 2.625 1.711"], "held point 4": ["O -0.923 0.568 0.498", "Cd 0.249 -0.337 -1.114", "O 0.934 -2.143 0.431", "O 2.203 0.765 -0.232", "Te 0.249 -1.668 -3.510", "Br -4.186 -3.045 2.105", "Br -2.988 -2.762 0.107", "O 0.459 2.770 0.451", "O 0.155 2.039 -2.234", "O -0.224 -0.895 2.541", "H -1.862 0.599 0.265", "H 1.900 -2.142 0.520", "H 0.588 -1.814 1.301", "H 1.815 1.609 0.098", "H 2.810 1.021 -0.943", "H 0.801 -3.078 -2.813", "H -0.186 2.003 0.592", "H 0.326 3.401 1.173", "H 0.207 2.566 -1.409", "H -0.741 2.193 -2.572", "H -0.985 -1.347 2.934", "H -0.601 -0.304 1.812"], "intermediate 4": ["O -1.334 -1.006 0.072", "Cd 0.236 0.443 -0.487", "O 0.260 -2.263 1.782", "O 1.102 0.319 1.722", "Te 1.910 -1.506 -2.019", "Br 0.239 0.420 -3.463", "Br 2.948 -3.390 -0.356", "O 1.953 2.082 -0.719", "O -1.172 2.289 -0.172", "O -3.157 0.744 0.756", "H -1.557 -1.532 -0.711", "H 0.930 -2.731 1.256", "H -0.397 -1.905 1.108", "H 2.067 0.418 1.731", "H 0.928 -0.638 1.925", "H 0.579 -2.488 -2.177", "H 1.915 2.538 -1.575", "H 1.855 2.786 -0.056", "H -1.999 1.878 0.205", "H -0.829 2.878 0.519", "H -2.547 -0.016 0.482", "H -3.931 0.682 0.176"], "held point 5": ["O 0.897 1.761 -0.292", "Cd 0.313 -0.233 0.298", "O 0.929 -1.875 1.820", "O 2.167 -1.213 -0.910", "Te -1.593 -1.757 -1.314", "Br 1.001 -4.242 -0.424", "Br -2.944 -2.790 0.608", "O 0.421 1.363 -2.901", "O -0.615 3.118 1.374", "O -1.080 0.557 2.052", "H 1.847 1.878 -0.144", "H 0.944 -2.726 1.314", "H 0.245 -1.988 2.500", "H 2.128 -0.916 -1.834", "H 1.969 -2.179 -0.940", "H -2.685 -0.498 -1.461", "H -0.165 2.072 -3.205", "H 0.605 1.573 -1.942", "H -1.298 3.583 0.868", "H -0.003 2.702 0.687", "H -2.001 0.270 1.944", "H -1.082 1.541 1.900"], "saddle 2": ["O 1.624 -1.676 3.084", "Cd 1.214 -0.921 1.118", "O 2.427 -2.646 0.108", "O -0.903 -1.694 0.605", "Te 1.229 1.953 0.994", "Br 1.682 -0.683 -2.277", "Br 3.845 2.141 0.558", "O -2.141 2.171 -1.404", "O -1.219 1.758 1.089", "O -1.570 -0.574 -1.721", "H 1.487 -0.957 3.718", "H 1.971 -3.500 0.195", "H 2.325 -2.382 -0.836", "H -1.545 -1.535 1.314", "H -1.266 -1.251 -0.216", "H 0.959 1.959 -0.645", "H -3.053 2.488 -1.507", "H -1.598 2.770 -1.943", "H -1.438 0.827 1.262", "H -1.586 1.948 0.183", "H -1.808 0.376 -1.649", "H -0.636 -0.572 -2.030"]}, "notes_on_the_results": {"doubts": ["For saddle 1: the surface is so flat that the vibrations don't confirm it as a saddle.", "For the separate cluster: a further imaginary mode of 129i cm⁻¹ remained, though it was pushed along that mode and relaxed again.", "The highest point of the climb is held point 1, and no saddle, so the barrier is only a rough one."]}, "run_times": ["search by a learned potential (OrbMol-v2) plus a model of solvation, 6 runs (11 to 22 atoms): 84 to 2,572 s each on 16 vCPUs (AMD EPYC, Intel Xeon).", "convergence of saddles, with the descents to their ends, by B3LYP-D4 in C-PCM water, in PySCF, 33 runs (22 atoms): 78 to 2,796 s each on 8 vCPUs (AMD EPYC, Intel Xeon).", "relaxation of the lowest candidates by B3LYP-D4 in C-PCM water, in PySCF, 12 runs (22 atoms): 52 to 2,105 s each on 8 vCPUs (AMD EPYC, Intel Xeon).", "vibrations by B3LYP-D4 in C-PCM water, in PySCF, 16 runs (22 atoms): 734 to 1,249 s each on 16 vCPUs (AMD EPYC, Intel Xeon).", "def2-TZVPD single points in PySCF, in four functionals in SMD water, and in ωB97M-V also in C-PCM and a vacuum, 29 runs (2 to 22 atoms): 29 to 1,593 s each on 4 vCPUs (AMD EPYC, Intel Xeon).", "relaxation of the lowest candidates by B3LYP-D4 in C-PCM water, in PySCF, 6 runs (2 to 11 atoms): 15 to 269 s each on 4 vCPUs (AMD EPYC).", "vibrations by B3LYP-D4 in C-PCM water, in PySCF, 5 runs (2 to 11 atoms): 10 to 253 s each on 4 vCPUs (AMD EPYC).", "search by a learned potential (OrbMol-v2) plus a model of solvation, 3 runs (2 to 10 atoms): 12 to 234 s each on 4 vCPUs (AMD EPYC)."]}